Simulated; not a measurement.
{"property": "formation energy and charge levels of a defect in a 2D semiconductor or insulator", "host": "monolayer MoS₂ (2H)", "formula": "MoS2", "defect": "an interstitial of N inside the layer", "symbol": "N_i", "series": ["Interstitials in monolayer MoS₂, with what is put in changing", "Monolayers with N as an interstitial, with the host changing"], "method": "Plane-wave PAW DFT in our DFT code, on a free-standing monolayer that repeats only in its plane, with no symmetry and no vibrations. r²SCAN+rVV10 made 88 rough relaxations in a cell of 48 sites at one k-point, from different sites, remade bonds, random moves and net spins, and from the lowest neutral shapes among 120 relaxations in the learned potential PET-MAD and in another. r²SCAN+rVV10 relaxed the lowest few at each charge in the main cell of 108 sites at Γ, and HSE06, which has no dispersion here, relaxed the lowest few of those, and each charge's shape at the next. r²SCAN+rVV10 also tried HSE06's lowest. rev-vdW-DF2 relaxed only r²SCAN+rVV10's lowest, or failing that HSE06's. Each of these three functionals has its own lattice, which is held. Forces were brought under 0.025 eV/Å. The charges from −2 to +2 were tried. The screened hybrid is a single point on HSE06's structure. It is r²SCAN with a share of exact exchange that follows the sheet's calculated screening, from 6% at short range to 100% at long range. Spin–orbit coupling is only in the values that name it, which are single points with any moment along the normal. Each listed charge's lowest state in the main cell was tested by our DFT code's search for lower electronic states. A charged cell is corrected to a lone defect by our own form of the dielectric-slab correction (after Komsa and others, Phys. Rev. X 4, 031044), with r²SCAN+rVV10's static polarisabilities and the far atoms' potentials.", "lab_check_and_known_error": "This kind missed its lab check for levels, sites and ionisation energies, and passed it for the type of doping. The levels were measured by tunnelling in Mo and W dichalcogenides on substrates, while these sheets are free, and are themselves uncertain by 0.1 to 0.35 eV. With spin–orbit shifts added, HSE06's one-electron levels missed 21 measured depths by 0.30 eV on average (14% of the gap, against a mark of 10%), mostly by being shallower, and ordered 87% of clearly different pairs rightly. Its charge transition levels missed 12 by 0.29 eV (15%), the screened hybrid's by 0.27 (14%), and both ordered only 55% rightly. HSE06 had the measured type of doping in 24 of 26 cases, and the site, shape or spin in 10 of 14, some of them measured on thicker crystals, and two hosts' ionisation energies missed by 3% on average. Before doubtful measurements were set aside those were 25 of 29, 10 of 15 and, for three hosts, 6%. No formation energy was checked against a measurement. In r²SCAN+rVV10, and mostly in Mo and W dichalcogenides, a cell about twice as large moved formation energies and levels by 0.02 eV on average (under 1% of the mean energy or gap), though a shallow carrier's can move by 0.2. In that functional VASP repeated 49 formation energies to 0.02 eV on average (0.7% of their mean size), and 99 levels to under 0.01 eV (0.3% of the gap). In 59 cases from across this kind, a search with three times the starts found an HSE06 state that was over 0.1 eV lower (4% of a typical gap) at 10 of 195 charges, by up to 0.85 eV, though at none in a Mo or W dichalcogenide.", "definitions": "A defect counts as named while its guests stay near their sites and no other atom leaves its own by most of a bond. Other defects of the same atoms, such as swaps, weren't searched in full. Charge transition levels are thermodynamic, between the lowest shapes and spins found at each charge, and include the weakly screened energy of charging a sheet in vacuum. Of the band gaps, only the screened hybrid's and G₀W₀'s have that energy too, so a level just beyond another method's edge (a negative depth) can be inside a free sheet's gap. The screened hybrid's depths can be a few tenths of an eV too large, as its gap is mostly wider than G₀W₀'s and lacks spin–orbit coupling. A substrate or a dielectric would narrow the gap, and make donors and acceptors shallower. A carrier spreads over the cell if its mean weight on the outer half of the atoms is over 60% of that on all. A charge that is only such a carrier isn't counted, and a method that doesn't hold a charge has no value for its levels. A defect that is positive at mid-gap acts as a donor, and one that is negative as an acceptor, while a neutral one may still be a deep trap. There two charges are given where a level lies within 0.1 eV, and a neutral defect's spread carrier counts as given up. The screening length is 2π times the in-plane polarisability. One-electron levels are Kohn–Sham eigenvalues above that method's valence band, aligned by the far atoms with no charge correction. They're among the ten bands on either side of the last filled one, less those that spread over the cell. Without spin or spin–orbit coupling each holds two electrons. HSE06's solid reservoirs have r²SCAN+rVV10's cells, which are scaled to its own minimum unless they hold layers, chains or molecules. In a limit that is rich in one of the host's elements, the monolayer sets the other's, and no further compound is considered. A method in which the monolayer is unstable against its elements has no such limits. Heights count from the bent sheet, and nearest atoms are in Å from the defect's middle, with z along the normal. Moments are Hirshfeld's. A small v is a vacancy.", "notes": ["In HSE06 and r²SCAN+rVV10 neutral N_i is metastable, since the same atoms are lower as another defect, which is described at the end. No barrier between them was calculated, and no other neutral value is of that form.", "In r²SCAN+rVV10 the level to the charge +2 lies well inside the valence band, and isn't listed.", "At the charge -2, r²SCAN+rVV10 didn't hold a further electron at the defect.", "In HSE06 the charge +1 is stable over less than 0.15 eV, which is within the method's error."], "host_values": {"lattice_constants_Å": {"HSE06": [3.15], "r²SCAN+rVV10": [3.172], "rev-vdW-DF2": [3.17]}, "bonds_in_HSE06_Å": {"Mo–S": [2.39]}, "band_gap_eV": {"HSE06": 2.22, "screened hybrid": 2.75, "r²SCAN+rVV10": 1.77, "rev-vdW-DF2": 1.73, "r²SCAN+rVV10 with spin–orbit coupling": 1.73, "G₀W₀ from r²SCAN, on HSE06's structure": 2.49}, "valence_band_from_the_vacuum_eV": {"HSE06": -6.38, "screened hybrid": -6.66, "r²SCAN+rVV10": -6.16, "rev-vdW-DF2": -6.16, "r²SCAN+rVV10 with spin–orbit coupling": -6.12}, "static_screening_length_in_r²SCAN+rVV10_Å": 42.2, "formation_energy_eV_per_formula_unit": {"HSE06": -2.92, "r²SCAN+rVV10": -2.78, "rev-vdW-DF2": -2.68}}, "formation_energy_when_neutral_eV": {"caution": "Some of these results are doubtful; see the notes after them.", "from N₂ gas": {"HSE06": 4.26, "r²SCAN+rVV10": 3.84, "rev-vdW-DF2": 3.7}, "notes_on_the_results": {"caution": ["At the charge 0 the same atoms were 1.8 eV lower as another defect, in HSE06, which isn't counted."]}}, "energy_released_as_the_free_neutral_atom_joins_the_sheet_eV": {"HSE06": 0.64, "r²SCAN+rVV10": 0.96, "rev-vdW-DF2": 1.46}, "charge_with_the_Fermi_level_at_mid_gap": {"HSE06": "0", "screened hybrid": "0", "r²SCAN+rVV10": "0", "rev-vdW-DF2": "0"}, "charges_stable_within_the_gap": {"HSE06": [1, 0, -1], "screened hybrid": [1, 0, -1]}, "charge_transition_levels": [{"transition": "(+1/0)", "caution": "Some of these results are doubtful; see the notes after them.", "from_the_vacuum_eV": {"HSE06": -6.23, "screened hybrid": -6.25, "r²SCAN+rVV10": -6.13, "rev-vdW-DF2": -6.0, "r²SCAN+rVV10 with spin–orbit coupling": -6.13}, "above_the_valence_band_eV": {"HSE06": 0.15, "screened hybrid": 0.41, "r²SCAN+rVV10": 0.03, "rev-vdW-DF2": 0.16, "r²SCAN+rVV10 with spin–orbit coupling": 0.0}, "below_the_conduction_band_eV": {"HSE06": 2.07, "screened hybrid": 2.34, "r²SCAN+rVV10": 1.74, "rev-vdW-DF2": 1.57, "r²SCAN+rVV10 with spin–orbit coupling": 1.73}, "notes_on_the_results": {"caution": ["At the charge +1 the same atoms were 0.4 eV lower as another defect, in HSE06, which isn't counted. At the charge 0 the same atoms were 1.8 eV lower as another defect, in HSE06, which isn't counted."]}}, {"transition": "(0/-1)", "caution": "Some of these results are doubtful; see the notes after them.", "from_the_vacuum_eV": {"HSE06": -4.67, "screened hybrid": -4.7, "r²SCAN+rVV10": -4.76, "rev-vdW-DF2": -4.87, "r²SCAN+rVV10 with spin–orbit coupling": -4.76}, "above_the_valence_band_eV": {"HSE06": 1.71, "screened hybrid": 1.96, "r²SCAN+rVV10": 1.4, "rev-vdW-DF2": 1.29, "r²SCAN+rVV10 with spin–orbit coupling": 1.37}, "below_the_conduction_band_eV": {"HSE06": 0.52, "screened hybrid": 0.79, "r²SCAN+rVV10": 0.36, "rev-vdW-DF2": 0.44, "r²SCAN+rVV10 with spin–orbit coupling": 0.36}, "notes_on_the_results": {"caution": ["At the charge 0 the same atoms were 1.8 eV lower as another defect, in HSE06, which isn't counted. At the charge -1 the same atoms were 1.7 eV lower as another defect, in r²SCAN+rVV10's rough search, which isn't counted."]}}], "agreement_of_the_methods": "HSE06, r²SCAN+rVV10 and rev-vdW-DF2 agree on the sign of the formation energy from the elements, and span 0.56 eV, or 13% of the largest. HSE06, screened hybrid, r²SCAN+rVV10 and rev-vdW-DF2 agree on its charge at mid-gap. From the vacuum, the 4 functionals' (+1/0) levels span 0.25 eV, or 11% of HSE06's gap. From the vacuum, the 4 functionals' (0/-1) levels span 0.20 eV, or 9% of HSE06's gap.", "states": [{"charge": 1, "method": "HSE06", "net_spin_μB": 0, "structure": "One N lies in the sheet's middle plane, in a hollow, with 3 Mo at 1.98 Å.", "Bader_charges_e": ["N -0.91"], "one_electron_levels_in_the_gap_eV": {"HSE06": ["1.21: empty, 55% on S, 37% on N, 8% on Mo", "2.20: empty, 62% on Mo, 35% on S"], "r²SCAN+rVV10 with spin–orbit coupling": ["0.61 (×2): empty", "1.66 (×2): empty"]}, "charge_correction_eV": 0.78, "nearest_atoms": ["N 0.00 0.00 0.00", "Mo 1.71 -0.99 0.00", "Mo 0.00 1.98 0.00", "Mo -1.71 -0.99 0.00", "S -1.64 0.95 -1.55", "S 0.00 -1.90 -1.55", "S 1.64 0.95 -1.55", "S -1.64 0.95 1.55", "S 0.00 -1.90 1.54", "S 1.64 0.95 1.55", "Mo 3.20 1.85 0.00", "Mo -3.20 1.85 0.00", "Mo 0.00 -3.70 0.00"], "next_states_found": [{"higher_by_eV": {"HSE06": 0.09}, "net_spin_μB": 0, "structure": "One N lies 0.41 Å from the sheet's middle plane, in a hollow, with 1 S at 1.73 Å and 3 Mo at 1.97 (×2) and 2.11 Å."}]}, {"charge": 0, "method": "HSE06", "net_spin_μB": 1, "structure": "One N lies 1.54 Å from the sheet's middle plane, with 1 S at 1.58 Å and 2 Mo at 2.14 Å. Of the host's atoms, these have drawn apart: Mo–S from 2.39 to 3.05 Å (×2).", "largest_moments_μB": ["S 0.48", "N 0.14", "Mo 0.06", "Mo 0.06"], "Bader_charges_e": ["N -1.42"], "one_electron_levels_in_the_gap_eV": {"HSE06": ["0.16: up, filled, 43% on Mo, 35% on S, 22% on N", "0.23: up, filled, 55% on S, 32% on Mo, 12% on N", "0.21: down, filled, 41% on Mo, 35% on S, 24% on N", "1.69: down, empty, 58% on S, 32% on Mo, 9% on N"], "r²SCAN+rVV10 with spin–orbit coupling": ["0.21: filled", "0.27 (×2): filled", "1.09: empty"]}, "nearest_atoms": ["N 0.00 0.00 -1.62", "S 1.29 0.75 -2.16", "Mo 0.58 -1.43 -0.15", "Mo -0.95 1.22 -0.15", "S -1.00 -2.42 -1.61", "S -2.60 0.35 -1.61", "S 0.71 0.41 1.33", "Mo 2.38 1.38 -0.11", "S 2.22 -2.33 -1.65", "S -0.91 3.09 -1.65", "Mo -2.52 -1.45 -0.03"], "next_states_found": [{"higher_by_eV": {"HSE06": 0.25}, "net_spin_μB": 1, "structure": "One N lies in the sheet's middle plane, in a hollow, with 3 Mo at 1.95 Å."}]}, {"charge": -1, "method": "HSE06", "net_spin_μB": 0, "structure": "One N lies 1.40 Å from the sheet's middle plane, with 1 S at 1.63 Å and 2 Mo at 2.05 Å. Of the host's atoms, these have drawn apart: Mo–S from 2.39 to 3.12 Å (×2).", "Bader_charges_e": ["N -1.37"], "one_electron_levels_in_the_gap_eV": {"HSE06": ["0.86: filled, 35% on Mo, 34% on S, 31% on N", "0.98: filled, 65% on S, 26% on Mo, 9% on N"], "r²SCAN+rVV10 with spin–orbit coupling": ["0.84 (×2): filled", "0.95 (×2): filled"]}, "charge_correction_eV": 0.77, "nearest_atoms": ["N 0.00 0.00 -1.49", "S 1.25 0.72 -2.25", "Mo 0.52 -1.46 -0.13", "Mo -1.00 1.18 -0.13", "S -2.66 0.31 -1.61", "S -1.06 -2.46 -1.61", "S 0.68 0.40 1.34", "Mo 2.34 1.35 -0.14", "S 2.16 -2.34 -1.64", "S -0.94 3.04 -1.64", "Mo -2.58 -1.49 -0.03"]}], "lowest_neutral_shapes_of_the_search": [{"method": "r²SCAN+rVV10, roughly, in the small cell", "above_the_lowest_eV": 0.0, "net_spin_μB": 1, "structure": "One N lies in the sheet's middle plane, in a hollow, with 3 Mo at 1.96 Å."}, {"method": "r²SCAN+rVV10, roughly, in the small cell", "above_the_lowest_eV": 0.7, "net_spin_μB": 1, "structure": "One N lies 0.38 Å from the sheet's middle plane, in a hollow, with 1 S at 1.75 Å and 3 Mo at 1.99 (×2) and 2.09 Å."}, {"method": "r²SCAN+rVV10, roughly, in the small cell", "above_the_lowest_eV": 1.86, "net_spin_μB": 1, "structure": "One N lies 0.99 Å from the sheet's middle plane, bridging two atoms, with 2 S at 1.70 and 1.76 Å and 2 Mo at 2.07 and 2.29 Å. Of the host's atoms, these have drawn apart: Mo–S from 2.40 to 2.91 Å and Mo–S from 2.40 to 3.16 Å."}], "the_same_neutral_atoms_as_another_defect": {"lower_by_eV": {"HSE06": 1.77, "r²SCAN+rVV10": 1.7}, "method": "HSE06", "net_spin_μB": 1, "structure": "One S lies 1.24 Å outwards and 0.06 Å sideways from a site of S, with 1 N at 1.65 Å. From it, that site's other neighbours are 3 Mo at 3.27 and 3.35 (×2) Å. One N lies 0.41 Å inwards from a site of S, with 1 S at 1.65 Å and 3 Mo at 2.12 (×2) and 2.14 Å."}, "run_times": ["r²SCAN+rVV10 single point in our DFT code (48 atoms): 16 s on 4 vCPUs (AMD EPYC).", "r²SCAN+rVV10 rough relaxations of the search, up to eight in turn, in our DFT code, 18 runs (49 atoms): 57 to 2,150 s each on 4 vCPUs (AMD EPYC, Intel Xeon).", "relaxations with a learned potential, and not DFT (49 atoms): 8 s on one shared H100.", "relaxations with the learned potential PET-MAD, and not DFT (49 atoms): 68 s on 16 vCPUs (Intel Xeon).", "r²SCAN+rVV10 single point in our DFT code, 5 runs (108 to 109 atoms): 28 to 70 s each on 16 vCPUs (AMD EPYC).", "r²SCAN+rVV10 relaxation in our DFT code, 11 runs (109 atoms): 62 to 273 s each on 16 vCPUs (AMD EPYC, Intel Xeon).", "HSE06 single point in our DFT code (108 atoms): 13 s on one H200.", "HSE06 relaxation in our DFT code, 8 runs (109 atoms): 12 to 33 s each on one H200.", "r²SCAN+rVV10 search for a lower electronic state in our DFT code, 4 runs (109 atoms): 227 to 385 s each on 16 vCPUs (AMD EPYC).", "HSE06 search for a lower electronic state in our DFT code, 4 runs (109 atoms): 41 to 50 s each on one H200.", "HSE06 search for a lower electronic state in our DFT code (109 atoms): 1,449 s on 32 vCPUs (Intel Xeon).", "screened hybrid single point in our DFT code (108 atoms): 24 s on one H200.", "screened hybrid single point with a search for a lower electronic state in our DFT code, 3 runs (109 atoms): 45 to 75 s each on one H200.", "rev-vdW-DF2 single point in our DFT code (108 atoms): 30 s on 16 vCPUs (AMD EPYC).", "rev-vdW-DF2 relaxation with a search for a lower electronic state in our DFT code, 3 runs (109 atoms): 69 to 204 s each on 16 vCPUs (AMD EPYC).", "r²SCAN+rVV10 spin–orbit single point in our DFT code (108 atoms): 11 s on one H200.", "r²SCAN+rVV10 spin–orbit single point with a search for a lower electronic state in our DFT code, 3 runs (109 atoms): 19 to 28 s each on one H200."]}